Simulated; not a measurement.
{"formula": "Na2CaCuBr5", "space_group": "Cmc2_1", "property": "band gap", "method": {"name": "HSE06, without phonons or spin–orbit coupling, but for the values that name the coupling", "program": "dft", "known_error": "In our tests on 80 compounds of Cu or Ag, HSE06 missed the measured gap by 0.35 eV on average, and was usually too narrow."}, "notes": ["The remaining notes are on the crystal's structure and ground state.", "r²SCAN binds monovalent Cu in halides too weakly against divalent Cu and the metal, by 0.3 to 0.5 eV for each Cu atom in our tests against measurement. So it makes the real CuCl, CuBr and CuI unstable, and halides with less Cu too stable."], "structure": {"cell": {"a": 4.077, "b": 18.176, "c": 12.904}, "sites": [["Na", "4a", 0, 0.0955, 0], ["Na", "4a", 0, 0.1117, 0.3303], ["Ca", "4a", 0, 0.1993, 0.6403], ["Cu", "4a", 0, 0.4367, 0.2417], ["Br", "4a", 0, 0.041, 0.6433], ["Br", "4a", 0, 0.3059, 0.2978], ["Br", "4a", 0, 0.2974, 0.9853], ["Br", "4a", 0, 0.357, 0.6573], ["Br", "4a", 0, 0.5022, 0.4037]], "relaxed_in": "r²SCAN+rVV10", "starting_structure": "a calculated one from the Alexandria database"}, "values": {"band_gap_eV": 3.64, "gap_type": "direct", "valence_top_at": "Γ", "conduction_bottom_at": "Γ", "least_direct_gap_eV": 3.64, "band_gap_with_spin_orbit_eV": 3.63}, "ground_state": {"method": "r²SCAN+rVV10", "program": "dft", "energy_above_hull_meV_per_atom": 39, "band_gap_eV": 2.52, "magnetic_order": "none"}, "notes_on_the_results": {"notes": ["The gap with spin–orbit coupling is HSE06's, less the 0.01 eV that the coupling takes from the gap in r²SCAN on this structure."]}, "run_times": {"this_property": ["HSE06 single point with band energies (18 atoms, 20 k-points, bands at 2 k-points): 37 s on 16 vCPUs (Intel Xeon).", "r²SCAN single point, 2 runs (18 atoms): 19 s (20 k-points) and 49 s (80 k-points) on 4 vCPUs (Intel Xeon).", "r²SCAN single point with band energies (18 atoms, 20 k-points, bands at 48 k-points): 15 s on 16 vCPUs (Intel Xeon).", "r²SCAN single point with band energies (18 atoms, 20 k-points, bands at 4 k-points): 21 s on 4 vCPUs (Intel Xeon).", "r²SCAN+SOC single point with band energies (18 atoms, 20 k-points, with a search for the band edges over many further k-points): 1.9 min on 16 vCPUs (Intel Xeon).", "Together these used 50 vCPU-minutes.", "Of these, the runs added for a study of the band edges with spin–orbit coupling (methods run: r²SCAN, r²SCAN+SOC) used 40 vCPU-minutes.", "A calculation may also rest on runs that weren't added for it."]}}